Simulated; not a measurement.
{"formula": "C18H18O2S2", "space_group": "P2_1/c", "property": "Bader charges", "method": {"name": "r²SCAN+rVV10, with Bader's analysis of the density", "program": "our DFT code", "known_error": "In our tests on over 100 crystals, our DFT code's and VASP's mean charges of an element differed by 0.01 e in the median, and by about 0.3 e at most, in perchlorates, where our DFT code's match a calculation with all the electrons."}, "notes": ["Sites are numbered by element in the order of the structure's list, and are given only where an element's atoms differ by 0.05 e or more.", "A Bader charge is not an oxidation state: in a salt it's usually smaller, and in an alloy it also counts how the atoms share the space.", "Our own script averages the atoms' charges, and gives any maximum of the density on a bond between two like atoms of a non-metal or metalloid to those atoms.", "The remaining notes are on the crystal's structure and ground state.", "In a crystal of molecules, the gap in r²SCAN+rVV10 was typically 35 to 45% narrower than by G₀W₀ in our tests."], "values": {"mean_charges_e": {"C": 0.08, "H": 0.05, "O": -1.19, "S": 0.03}, "charges_of_unlike_sites_e": {"C1": 0.03, "C2": -0.09, "C3": 0.92, "C4": -0.04, "C5": -0.02, "C6": -0.01, "C7": -0.04, "C8": -0.04, "C9": -0.03, "H1": 0.01, "H2": 0.06, "H3": 0.01, "H4": 0.07, "H5": 0.07, "H6": 0.06, "H7": 0.07, "H8": 0.08, "H9": 0.05}, "mean_basin_volumes_Å3": {"C": 10.0, "H": 6.5, "O": 18.0, "S": 26.2}}, "structure": {"cell": {"a": 13.012, "b": 4.807, "c": 12.99, "beta": 107.2}, "sites": [["C", "4e", 0.0195, 0.0885, 0.4607], ["C", "4e", 0.0912, 0.5793, 0.9101], ["C", "4e", 0.2457, 0.2043, 0.8972], ["C", "4e", 0.2736, 0.5067, 0.2296], ["C", "4e", 0.3004, 0.011, 0.8417], ["C", "4e", 0.323, 0.7037, 0.1823], ["C", "4e", 0.3803, 0.6629, 0.4055], ["C", "4e", 0.3997, 0.6176, 0.7459], ["C", "4e", 0.4297, 0.6413, 0.8577], ["H", "4e", 0.0495, 0.6696, 0.1028], ["H", "4e", 0.0487, 0.7603, 0.8671], ["H", "4e", 0.0645, 0.2685, 0.5028], ["H", "4e", 0.1637, 0.6507, 0.9708], ["H", "4e", 0.2157, 0.1349, 0.6786], ["H", "4e", 0.302, 0.7172, 0.0954], ["H", "4e", 0.4021, 0.6408, 0.4923], ["H", "4e", 0.4368, 0.4621, 0.7081], ["H", "4e", 0.4919, 0.507, 0.9069], ["O", "4e", 0.2725, 0.2339, 0.9946], ["S", "4e", 0.1336, 0.1139, 0.3106]], "relaxed_in": "r²SCAN+rVV10", "starting_structure": "a measured one from the Crystallography Open Database"}, "ground_state": {"method": "r²SCAN+rVV10", "program": "our DFT code", "energy_above_hull_meV_per_atom": 146, "magnetic_order": "none"}, "notes_on_the_results": {"notes": ["The remaining notes are on the crystal's structure and ground state.", "Its volume ends 5% smaller than in the measured structure from which it began. The calculation leaves out thermal and zero-point expansion."]}, "run_times": {"this_property": ["Our DFT code, r²SCAN+rVV10 single point with Bader charges (80 atoms, 48 k-points): 53 s on 16 vCPUs (Intel Xeon)."]}}